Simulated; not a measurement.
{"formula": "C32H30N4O4", "space_group": "P-1", "property": "spin–orbit splittings at the band edges", "method": {"name": "r²SCAN with spin–orbit coupling", "program": "dft", "known_error": "In our tests on 11 semiconductors with no atom heavier than tellurium, r²SCAN's split-off energies were typically 5% under the measured ones (in Carrier and Wei, arXiv:cond-mat/0403409), while its gaps are usually too narrow, and its spin splittings have had only one test against measurement (Sakano et al., arXiv:1205.3005)."}, "notes": ["The bands, and so the gap, were made self-consistent with spin–orbit coupling, with no atom moved.", "The crystal has an inversion, which with time reversal keeps every level twofold, so no band's spins are split.", "Coordinates of k are in the reciprocal axes of the conventional cell.", "The remaining notes are on the crystal's structure and ground state.", "In a crystal of molecules, the gap in r²SCAN+rVV10 was typically 35 to 45% narrower than by G₀W₀ in our tests."], "values": {"r²SCAN_gap_without_the_coupling_eV": 3.55, "r²SCAN_gap_with_the_coupling_eV": 3.55, "valence_top_at": "zone-boundary point k = (0.5, 0, −0.5)", "conduction_bottom_at": "Γ", "valence_spin_splitting_meV": 0, "valence_spin_splitting_coefficient_α_eV_Å": 0, "conduction_spin_splitting_meV": 0, "conduction_spin_splitting_coefficient_α_eV_Å": 0}, "structure": {"cell": {"a": 8.002, "b": 8.772, "c": 10.7, "alpha": 93.46, "beta": 108.55, "gamma": 109.18}, "sites": [["C", "2i", 0.0058, 0.1206, 0.205], ["C", "2i", 0.0283, 0.0454, 0.8019], ["C", "2i", 0.0444, 0.569, 0.8941], ["C", "2i", 0.0704, 0.5958, 0.1262], ["C", "2i", 0.0918, 0.6377, 0.7768], ["C", "2i", 0.1148, 0.6641, 0.0217], ["C", "2i", 0.1376, 0.8232, 0.7931], ["C", "2i", 0.2042, 0.1498, 0.8053], ["C", "2i", 0.2546, 0.5932, 0.7611], ["C", "2i", 0.3377, 0.0826, 0.8025], ["C", "2i", 0.3532, 0.852, 0.4834], ["C", "2i", 0.3566, 0.4732, 0.6183], ["C", "2i", 0.4233, 0.6255, 0.8681], ["C", "2i", 0.4379, 0.4223, 0.1535], ["C", "2i", 0.4573, 0.0943, 0.4031], ["C", "2i", 0.4721, 0.501, 0.2811], ["H", "2i", 0.0273, 0.4639, 0.4111], ["H", "2i", 0.0817, 0.9084, 0.1987], ["H", "2i", 0.1273, 0.6711, 0.2249], ["H", "2i", 0.1418, 0.2067, 0.2104], ["H", "2i", 0.2039, 0.7929, 0.0401], ["H", "2i", 0.2364, 0.2804, 0.809], ["H", "2i", 0.2545, 0.8923, 0.5158], ["H", "2i", 0.2924, 0.7188, 0.4525], ["H", "2i", 0.3227, 0.4131, 0.5169], ["H", "2i", 0.3048, 0.399, 0.0722], ["H", "2i", 0.3671, 0.5397, 0.3023], ["H", "2i", 0.3613, 0.1411, 0.4334], ["H", "2i", 0.4448, 0.6873, 0.9658], ["H", "2i", 0.475, 0.1589, 0.8015], ["H", "2i", 0.4748, 0.1387, 0.3132], ["O", "2i", 0.0716, 0.4368, 0.3407], ["O", "2i", 0.3743, 0.9194, 0.3687], ["N", "2i", 0.2222, 0.5198, 0.6387], ["N", "2i", 0.3068, 0.9223, 0.7977]], "relaxed_in": "r²SCAN+rVV10", "starting_structure": "a measured one from the Crystallography Open Database"}, "ground_state": {"method": "r²SCAN+rVV10", "program": "dft", "energy_above_hull_meV_per_atom": 224, "magnetic_order": "none"}, "notes_on_the_results": {"notes": ["Without the coupling, neither edge is a threefold level that lies clear of the other bands, so no split-off energy is given."]}, "run_times": {"this_property": ["r²SCAN single point, 2 runs (70 atoms): 18 s (18 k-points) and 19 s (75 k-points) on 16 vCPUs.", "r²SCAN single point with band energies, 2 runs (70 atoms, 18 k-points): 22 s (bands at 52 k-points) and 23 s (bands at 95 k-points) on 16 vCPUs (AMD EPYC).", "r²SCAN+SOC single point with band energies (70 atoms, 18 k-points, with a search for the band edges over many further k-points): 61 s on 16 vCPUs (Intel Xeon).", "Together these used 38 vCPU-minutes."]}}